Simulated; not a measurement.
{"formula": "Pd2AuAl2", "space_group": "P4/mbm", "property": "electric field gradients and quadrupole couplings", "method": {"name": "r²SCAN", "program": "dft", "known_error": "In our tests on 74 crystals, 83 quadrupole couplings of various elements lay typically 10% from the measured ones, and within 25% four times in five, though small ones can be far off."}, "notes": ["Spin–orbit coupling is left out, which can move the gradients at and beside Au. In our tests it moved some heavy elements' by next to nothing, and Bi's in Bi₂Se₃ by over half."], "caution": "Some of these results are doubtful; see the notes after them.", "values": {"sites": null}, "structure": {"cell": {"a": 7.151, "c": 2.965}, "sites": [["Pd", "4g", 0.1484, 0.6484, 0], ["Au", "2b", 0, 0, 0.5], ["Al", "4h", 0.3551, 0.8551, 0.5]], "relaxed_in": "r²SCAN", "starting_structure": "a calculated one from the Alexandria database"}, "ground_state": {"method": "r²SCAN", "program": "dft", "energy_above_hull_meV_per_atom": 56, "magnetic_order": "none"}, "notes_on_the_results": {"notes": ["The gradients are for atoms at rest. Vzz is the tensor's principal value of largest size, in 10²¹ V/m², and η its asymmetry. C_Q is the size of eQVzz/h, for ¹⁹⁷Au, which has spin 3/2 and Q = +547 mb (Stone, IAEA, INDC(NDS)-0833, 2021). None is given as a value, since a gradient at Au didn't settle.", "The gradient at Au didn't settle, since its Vzz of about +0.96 changes by 0.44 on a coarser mesh of k-points.", "Vzz at other sites: Pd −4.26, Al −1.30.", "At another element's site that isn't called unsure, a coarser mesh of k-points may change the gradient by up to a quarter, or by 0.04 × 10²¹ V/m² where it is small."]}, "run_times": {"this_property": ["r²SCAN single point with electric field gradients (10 atoms, 2,432 k-points, 800 eV cutoff): 40 s on 16 vCPUs (AMD EPYC).", "r²SCAN single point with electric field gradients (10 atoms, 1,274 k-points, 800 eV cutoff): 48 s on 4 vCPUs (AMD EPYC).", "Together these used 14 vCPU-minutes."]}}